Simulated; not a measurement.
{"formula": "NbBr5", "space_group": "P-1", "property": "a calculation that gave no result", "of": "relaxed structure and ground state", "method": {"name": "OFR2", "program": "VASP 6.6.1", "in_general": "The crystal is relaxed with density functional theory in VASP, a plane-wave PAW code, using OFR2, a meta-GGA functional that takes the density's Laplacian in place of the orbitals' kinetic energy, with spin. DFT starts from a learned potential's guess (PET-MAD or PET-OMat) where that lies near the starting structure, and from the starting structure too where the guess goes far. A few collinear magnetic orders are tried wherever a moment survives, and the relaxation keeps the starting symmetry unless such an order lowers it. All this is at 0 K, for perfectly ordered crystals, without zero-point energy, spin–orbit coupling, a Hubbard U or long-range dispersion forces. VASP gives the energies, forces and stresses, and our own optimiser moves the atoms and the cell, with the stress corrected for the finite cutoff. In our tests 14 of 17 magnets with up to four atoms gave a result, for 4 to 38 core-hours each, and most larger ones hadn't after three hours on 16 CPUs. Its stress missed its energy's slope by enough to move the volumes of elemental H, Mn and Fe by 4 to 5%, and its forces on Zr were noisy by up to 0.08 eV/Å. Two elements that it doesn't take here converged in it to energies that seem too low by over 0.1 eV per atom, and a compound could do the same."}, "notes": ["Its times may leave out other runs that it had begun."], "structure": {"relaxed_in": null, "starting_structure": "a measured one from the Crystallography Open Database", "before_relaxation": {"space_group": "P-1", "cell": {"a": 6.461, "b": 7.031, "c": 9.584, "alpha": 108.84, "beta": 90.89, "gamma": 116.16}, "sites": [["Nb", "2i", 0.1066, 0.2225, 0.2237], ["Br", "2i", 0.0778, 0.815, 0.5637], ["Br", "2i", 0.1233, 0.6183, 0.8526], ["Br", "2i", 0.2479, 0.1873, 0.9552], ["Br", "2i", 0.3074, 0.0057, 0.2482], ["Br", "2i", 0.4542, 0.5844, 0.3336]]}}, "notes_on_the_results": {"notes": ["The electrons did not reach self-consistency."]}, "run_times": {"this_calculation": ["VASP, OFR2 single point (12 atoms, 18 k-points, spin-polarised, light settings): 6.2 min on 16 vCPUs (AMD EPYC).", "The learned potential PET-OMat, finite-difference Hessian to precondition DFT's relaxation (12 atoms): 11 s on 4 vCPUs (Intel Xeon).", "VASP, OFR2 relaxation, with its SCF unconverged, 2 runs (12 atoms, 18 k-points): 18 to 21 min each on 16 vCPUs (AMD EPYC).", "VASP, check of an input that wasn't run, unfinished: 1 s on 16 vCPUs (AMD EPYC).", "Together these used 12 vCPU-hours."]}}